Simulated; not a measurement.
{"formula": "Zr3Pd4Ge2Si2", "space_group": "Immm", "property": "electric field gradients and quadrupole couplings", "method": {"name": "r²SCAN", "program": "our DFT code", "known_error": "In our tests on 74 crystals, 83 quadrupole couplings of various elements lay typically 10% from the measured ones, and within 25% four times in five, though small ones can be far off."}, "notes": ["The gradients are for atoms at rest. Vzz is the tensor's principal value of largest size. A coupling is the size of eQVzz/h, for the isotope's tabulated quadrupole moment Q (Stone, IAEA, INDC(NDS)-0833, 2021). A site's number counts its element's sites in the structure's order.", "The gradient at Pd is what is left of large parts that cancel. In our repeats of gradients over 0.3 × 10²¹ V/m² that passed our other checks, our DFT code's and VASP's sizes differed by over a quarter at 3 of 36 sites of Pd and 12 of 55 of Pt.", "At Zr1, Zr2, Pd and Si, a coarser mesh of k-points may change the gradient by up to a quarter, or by 0.04 × 10²¹ V/m² where it is small."], "caution": "Some of these results are doubtful; see the notes after them.", "values": {"sites": {"Zr1": {"Vzz_1e21_V_per_m2": -2.32, "asymmetry": 0.78, "isotope": "91Zr", "quadrupole_coupling_size_MHz": 9.87, "highest_NQR_line_MHz": 2.71}, "Zr2": {"Vzz_1e21_V_per_m2": -4.4, "asymmetry": 0.89, "isotope": "91Zr", "quadrupole_coupling_size_MHz": 18.7, "highest_NQR_line_MHz": 5.04}, "Pd": {"Vzz_1e21_V_per_m2": -1.81, "asymmetry": 0.87, "isotope": "105Pd", "quadrupole_coupling_size_MHz": 28.9, "highest_NQR_line_MHz": 7.82}, "Ge": {"Vzz_1e21_V_per_m2": 8.83, "asymmetry": 0.14, "Vzz_axis": "along b (towards a neighbouring Ge)", "isotope": "73Ge", "quadrupole_coupling_size_MHz": 41.8, "highest_NQR_line_MHz": 6.96}, "Si": {"Vzz_1e21_V_per_m2": -1.72, "asymmetry": 0.28}}}, "structure": {"cell": {"a": 4.004, "b": 6.825, "c": 13.307}, "sites": [["Zr", "2a", 0, 0, 0], ["Zr", "4j", 0.5, 0, 0.3765], ["Pd", "8l", 0, 0.2973, 0.3215], ["Ge", "4h", 0, 0.194, 0.5], ["Si", "4i", 0, 0, 0.2135]], "relaxed_in": "r²SCAN", "starting_structure": "a calculated one from the Open Quantum Materials Database"}, "ground_state": {"method": "r²SCAN", "program": "our DFT code", "energy_above_hull_meV_per_atom": 15, "magnetic_order": "none"}, "notes_on_the_results": {"notes": ["By Löwdin's projections, Ge's p orbital along the axis of Vzz holds 0.92 electrons, and the two across it 1.12 each on average. These counts move charge from anions to cations, so they compare only between sites with like neighbours, and to about 0.03 electron. In our tests an imbalance of under 0.2 electron followed the gradient poorly.", "Where the asymmetry is near 1, Vzz's sign and axis say little."]}, "run_times": {"this_property": ["Our DFT code, r²SCAN single point with electric field gradients (11 atoms, 1,024 k-points): 14 s on 16 vCPUs (AMD EPYC).", "Our DFT code, r²SCAN single point with electric field gradients (11 atoms, 480 k-points): 29 s on 4 vCPUs (AMD EPYC).", "Our DFT code, r²SCAN single point (11 atoms, 480 k-points): 48 s on 4 vCPUs (AMD EPYC).", "Together these used 8.9 vCPU-minutes."]}}